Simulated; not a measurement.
{"formula": "CuNiSbS3", "space_group": "P2_12_12_1", "property": "point defect", "of": {"defect": "Sb vacancy"}, "method": {"name": "HSE06 supercell at one k-point, with the atoms held where r²SCAN left them after a search in PBEsol, and corrected for its size", "program": "VASP 6.6.1, with our DFT code for the band gap and the permittivities, and pydefect 0.10.1 for the correction", "known_error": "This sort of defect wasn't checked systematically, but donors' levels deeper than 0.1 eV were 0.3 eV from measured ones on average, and anion vacancies' 0.5 eV."}, "notes": ["Charges from +1 to −3 were calculated, in a supercell of 96 atoms whose images lie 12.3 Å apart. There, at one mean-value k-point, away from Γ, VASP relaxed 31 defect structures with PBEsol, and then, with r²SCAN, the best at each charge that the defect held. A relaxation stops, often at its first step in the second functional, once it is predicted to gain under 4 meV more in the first or 8 meV in the second, and that gain is counted. One that runs out of steps may have up to 50 meV left. The size correction (after Kumagai and Oba) uses a static permittivity of 22 to 29 by axis, from our DFT code's perturbation theory with r²SCAN. That functional gives this crystal a direct gap of only 0.50 eV, so the permittivity is a rough one, from a coarse k-mesh that avoids the points of high symmetry.", "Only the nearest neighbours are listed, so longer bonds may be left out.", "The remaining notes are on the crystal's structure and ground state.", "r²SCAN puts Cu's and Ag's filled d levels too high, so such a compound's gap is typically 0.6 to 1.1 eV too narrow, and can close."], "caution": "Some of these results are doubtful; see the notes after them.", "values": {"host_band_gap_eV": 1.42, "stable_charges": [1, -1, -2, -3], "further_charges_may_be_stable": true, "transition_levels": [{"charges": "+1/-1", "above_valence_band_eV": 0.29, "below_conduction_band_eV": 1.14}, {"charges": "-1/-2", "above_valence_band_eV": 1.15, "below_conduction_band_eV": 0.27}, {"charges": "-2/-3", "above_valence_band_eV": 1.23, "below_conduction_band_eV": 0.2}]}, "structure": {"cell": {"a": 4.907, "b": 7.44, "c": 12.326}, "sites": [["Cu", "4a", 0.0201, 0.1209, 0.4366], ["Ni", "4a", 0.0081, 0.6291, 0.7488], ["Sb", "4a", 0.0458, 0.1275, 0.1331], ["S", "4a", 0.2146, 0.1253, 0.9094], ["S", "4a", 0.223, 0.6296, 0.9075], ["S", "4a", 0.2191, 0.3768, 0.7045]], "relaxed_in": "r²SCAN", "starting_structure": "a calculated one from the Materials Project"}, "ground_state": {"method": "r²SCAN", "program": "our DFT code", "energy_above_hull_meV_per_atom": 0, "magnetic_order": "none"}, "notes_on_the_results": {"notes": ["VASP then ran HSE06 on five of the defect's structures and on the perfect cell, with the atoms held. Those are the states that were stable in r²SCAN or might become so, and the hybrid hasn't tested any other charge. The valence-band top is the perfect cell's highest level, moved by r²SCAN's step from its k-point to the true top, and the gap of 1.4 eV is HSE06's by our DFT code. These values leave out spin–orbit coupling, which narrows the ground state's gap by 0.02 eV.", "As the Fermi level rises through the gap, the defect's charge goes from +1 to −1, then −2, then −3. (+1/−1) lies 0.29 eV above the valence-band top and 1.14 eV below the conduction-band bottom. It takes more than one electron at once, but there the charge 0 lies 0.01 eV higher, so near that a negative U isn't shown. (−1/−2) lies 1.15 eV above the valence-band top and 0.27 eV below the conduction-band bottom. (−2/−3) lies 1.23 eV above the valence-band top and 0.20 eV below the conduction-band bottom.", "Counting from the valence-band top, the study from r²SCAN's energies, in the same gap, has (+1/−1) at 0.38 eV; (−1/−2) at 0.68 eV; (−2/−3) at 1.11 eV.", "At a charge of −3, its 4 nearest S (at first 2.51 to 2.88 Å away) move about 0.05 Å inwards. At a charge of −2, with one unpaired electron and 55% of the atoms' spin on two S, its 4 nearest S (at first 2.51 to 2.88 Å away) move about 0.05 Å inwards. At a charge of −1, one S atom nearby moves 1.1 Å towards the site, and then has 1 S at 2.03 Å and 1 Ni at 2.16 Å. At a charge of +1, one S atom nearby moves 2.1 Å, into the empty site, and then has 2 S at 2.09 to 2.14 Å.", "At a charge of −1 or above, the vacancy's holes can bond the anions around it in many ways. So further starting structures brought those anions together, or moved one towards the empty site. The most promising new structures, if any, were also relaxed in r²SCAN, and count where it finds them clearly lower. A still lower one isn't ruled out. That near the conduction-band bottom, and at so high a charge, (−1/−2) and (−2/−3) may not lie in the gap at all, given the error of the correction for the cell's size. Not every starting structure settled in the search for a distortion that traps a hole at a charge of −3, so a lower state at a charge of −2 may have been missed.", "The charge −2 is stable by only 0.04 eV, which is within this method's error, so it may not be stable at all."]}, "run_times": {"this_property": ["Our DFT code, r²SCAN single point (24 atoms, 24 k-points): 29 s on 4 vCPUs (AMD EPYC).", "Our DFT code, HSE06 single point with band energies (24 atoms, 54 k-points, bands at 5 k-points): 7.3 min on 32 vCPUs (AMD EPYC).", "Our DFT code, r²SCAN single point with band energies (24 atoms, 48 k-points, bands at 4 k-points): 46 s on 4 vCPUs (AMD EPYC).", "Our DFT code, r²SCAN DFPT permittivity and Born charges with their ground state (24 atoms, 30 k-points): 20 min on 16 vCPUs (AMD EPYC).", "Our DFT code, r²SCAN DFPT Γ-point phonons with their ground state (24 atoms, 30 k-points): 3.2 h on 16 vCPUs (AMD EPYC).", "pydefect, finite-size charge corrections, 38 runs: 2 to 4 s each on 4 vCPUs, summing to 1.7 min.", "Its runs, timed or not, include those on the perfect crystal, and the semilocal search for the defect's structures."]}}